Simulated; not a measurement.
{"material": "amorphous SiO₂/largely crystalline HfO₂ with an oxide layer of Pa", "family": "dipole layers between amorphous silica and largely crystalline hafnia", "design": {"dopant": "Pa", "codopant": null, "share": 50}, "added_cations_1e14_per_cm2": {"Pa": 7.26}, "method": "Learned potentials made this structure. NEP89 quenched the two films, and PET-MAD relaxed them, and then, with every mass set to 25 u, melted the middle of the stack at 5000 K, held it at 3200 K for 4.5 ps, cooled it to 1400 K in 9 ps and then to 100 K, and relaxed it. r²SCAN at 500 eV (PAW, Γ point, dipole correction) then relaxed it for up to 12 steps, towards 0.12 eV/Å. Atoms tagged 0 stayed where the potentials put them, and those tagged 2 moved as one body. The undoped stacks' and crystalline oxides' values were calculated beforehand in the DFT code, with the same PAW files. A threshold shift is the vacuum step of a blank, which is the same stack with a layer of HfO₂, less this stack's.", "check_against_measurements": "This method missed its check: for six elements, differences between mean shifts were 0.32 V off, where 0.25 was allowed and predicting no change gives 0.44. That supports a large change's direction, and not its size. The other quantities are unchecked. No measured shift was compared for Pa.", "limits": "There is no silicon channel, gate metal or fixed charge, and the layer was put at the interface by hand. The potentials have no explicit long-range electrostatics. PET-MAD's energies favour large dipoles more than r²SCAN's do, so it probably exaggerates differences between layers. The slab's free faces can set its gap. The melt's height is fixed by an assumed volume for each oxide, which the added thickness mostly repeats.", "note": "This is one small glass. Its step scatters from glass to glass by 0.6 to 1.2 V, depending on the layer, so only the mean of many is a prediction. A state's shares are as the DFT code divides it among the atoms, and another division would give other shares.", "zero_of_the_shifts": "The blank only adds HfO₂ to HfO₂, which should shift nothing, yet its vacuum step lies 0.26 ± 0.05 V from that of the stack with no layer, for an unknown cause. So the zero of these shifts is unsure by about that much, and those from the blank were mostly more negative than the measured ones.", "threshold_shift_of_all_cells_V": {"mean": -0.263, "standard_error": 0.056, "cells": 127, "mean_from_the_stack_with_no_layer": 0.001}, "r2SCAN": {"vacuum_step_hafnia_less_silica_eV": -1.199, "slab_gap_eV": 2.627, "highest_filled_state_shares": {"Si": 0.0, "O": 0.94, "Hf": 0.04, "Pa": 0.02}, "lowest_empty_state_shares": {"Si": 0.0, "O": 0.12, "Hf": 0.0, "Pa": 0.87}, "threshold_shift_V": -0.274, "largest_force_left_eV_per_angstrom": 0.056, "dopants": {"Pa": {"effective_coordination_number": 4.89, "oxygen_bond_angstrom": 2.163, "share_of_its_oxygens_on_Si": 0.3, "share_of_its_oxygens_on_Hf": 0.57}}, "Si_O_Si_bridges": 41, "oxygens_on_one_Si": 14, "O_O_bonds": 0}, "structure_from_the_learned_potentials": {"cell_angstrom": [10.5, 10.5, 30.0], "elements": "Si Si O O O O O Si O O Si O O O Si O O O Si O O Si Si O O O O Si O O O O Si O Si O Si O Si O O O O O Si O Si Si Si O O Si Si O O O O O O Si O O O O O Si O Si Si O Si O O O O Hf O Hf Hf Hf O O O O O O Hf Hf Hf O O O Hf Hf Hf O O O O O Hf O O O O Hf Hf O O Hf O Hf O O O Hf Hf O O O Hf Hf O O Hf O Hf Hf O Hf O Hf O O O O O O O O O O O O Pa Pa O O Pa O O O O O Pa O O O O O O O Pa O Pa O O O O Pa O Pa", "tags": "0001110101000000110010010001101100011110110111111000000001011011000101102221221221121121121221121121222211112222121212121211112221221111111122221111111111111111111111111111", "positions_angstrom": [[7.484, 8.54, 6.3], [7.099, 0.85, 6.288], [1.597, 6.34, 5.957], [3.909, 1.325, 10.107], [1.085, 2.425, 13.363], [0.052, 8.732, 11.225], [4.735, 9.194, 8.966], [1.627, 8.805, 11.691], [6.748, 2.186, 5.422], [1.876, 7.437, 12.509], [2.865, 2.581, 6.425], [6.34, 3.605, 7.532], [8.898, 7.745, 6.346], [1.711, 3.65, 5.988], [1.023, 4.974, 6.599], [5.766, 0.5, 7.188], [5.838, 1.511, 16.202], [6.782, 0.517, 18.953], [5.43, 6.338, 6.063], [4.28, 2.982, 5.784], [6.017, 2.374, 11.224], [6.027, 9.98, 8.438], [9.657, 0.68, 8.118], [0.39, 0.775, 10.992], [5.428, 6.012, 7.678], [2.886, 7.628, 7.914], [1.308, 4.886, 8.201], [1.22, 4.054, 13.561], [1.956, 6.218, 10.264], [9.919, 5.189, 6.407], [6.463, 0.365, 9.706], [7.858, 3.201, 13.643], [6.574, 5.019, 8.315], [10.076, 2.051, 8.913], [5.82, 3.424, 5.991], [1.67, 2.898, 10.272], [5.362, 0.958, 10.747], [8.681, 0.007, 11.977], [2.619, 6.187, 11.78], [6.456, 7.503, 5.634], [1.867, 10.023, 12.718], [10.009, 5.346, 10.342], [7.07, 8.876, 7.848], [1.745, 4.4, 15.05], [5.522, 3.913, 10.966], [6.543, 4.689, 9.912], [2.589, 4.076, 16.379], [5.534, 10.11, 13.452], [9.766, 10.091, 10.852], [3.097, 2.569, 8.024], [2.08, 8.963, 5.828], [1.762, 10.338, 6.658], [2.645, 7.499, 6.31], [8.332, 1.097, 7.308], [2.472, 10.2, 8.102], [7.482, 9.965, 5.488], [10.321, 6.966, 8.358], [2.546, 8.882, 10.336], [4.007, 6.961, 5.62], [0.669, 5.895, 9.337], [9.572, 2.937, 11.415], [2.395, 1.121, 5.904], [9.331, 10.079, 9.279], [4.076, 3.895, 10.224], [0.201, 0.15, 6.988], [9.241, 6.435, 7.236], [7.943, 5.784, 7.928], [0.185, 2.268, 10.402], [3.154, 8.936, 8.836], [7.508, 6.613, 11.727], [3.142, 2.679, 9.633], [5.884, 4.93, 5.336], [5.579, 4.19, 22.648], [5.582, 7.69, 22.641], [8.107, 0.696, 22.842], [5.85, 6.677, 13.054], [8.104, 7.695, 22.839], [4.323, 0.69, 24.225], [5.413, 7.591, 20.501], [9.573, 4.192, 24.237], [2.853, 7.687, 22.832], [8.582, 2.513, 17.491], [5.834, 4.529, 12.43], [0.332, 0.703, 22.644], [6.838, 7.828, 19.084], [9.324, 7.814, 18.948], [4.324, 4.188, 24.231], [8.108, 9.437, 19.414], [2.766, 2.505, 19.344], [5.613, 2.442, 24.605], [9.458, 9.516, 20.878], [0.328, 4.19, 22.654], [9.573, 7.693, 24.226], [0.053, 4.083, 20.618], [8.057, 6.147, 18.949], [3.173, 2.436, 24.66], [6.673, 3.922, 16.047], [1.472, 0.881, 18.888], [0.364, 9.445, 24.588], [1.378, 0.604, 15.637], [1.741, 9.441, 23.121], [0.331, 7.689, 22.644], [2.857, 0.693, 22.835], [3.174, 9.438, 24.646], [4.138, 4.094, 18.903], [2.752, 5.844, 19.343], [5.403, 0.749, 20.54], [9.454, 5.734, 20.381], [8.423, 5.948, 24.659], [9.576, 0.694, 24.229], [5.584, 0.7, 22.646], [1.737, 2.44, 23.134], [7.124, 6.358, 16.906], [5.612, 9.441, 24.593], [6.642, 2.462, 20.911], [6.989, 5.943, 23.13], [0.108, 0.711, 20.454], [8.104, 4.193, 22.851], [9.859, 2.922, 15.331], [3.174, 5.943, 24.657], [0.213, 7.707, 20.473], [6.992, 9.445, 23.129], [1.494, 9.445, 20.855], [9.326, 5.219, 17.518], [2.496, 0.832, 13.998], [4.157, 0.999, 18.84], [4.322, 7.688, 24.22], [1.736, 5.937, 23.133], [8.426, 9.444, 24.657], [5.441, 4.177, 20.556], [0.363, 5.945, 24.605], [6.989, 2.444, 23.136], [1.452, 6.03, 21.044], [3.81, 2.402, 13.576], [6.747, 9.489, 21.038], [10.249, 4.824, 13.449], [4.295, 9.348, 20.412], [4.163, 3.758, 16.005], [4.179, 5.905, 20.824], [1.506, 2.342, 21.033], [8.425, 2.443, 24.664], [5.612, 5.942, 24.597], [0.365, 2.44, 24.608], [2.853, 4.189, 22.848], [6.585, 2.388, 17.831], [8.682, 4.805, 15.661], [2.203, 4.788, 12.495], [1.972, 2.838, 17.212], [8.642, 4.998, 11.946], [6.035, 8.587, 13.516], [1.495, 4.21, 19.273], [4.159, 2.477, 20.862], [5.066, 6.16, 14.86], [6.632, 0.828, 13.749], [10.405, 1.428, 16.863], [4.39, 7.058, 18.614], [9.554, 2.428, 20.266], [9.59, 0.149, 18.502], [2.803, 5.509, 17.166], [4.205, 6.51, 11.884], [7.757, 5.815, 14.093], [6.768, 5.937, 20.926], [5.597, 2.748, 14.403], [4.234, 10.42, 14.366], [2.875, 9.476, 18.729], [9.163, 0.438, 15.24], [5.081, 10.412, 11.907], [1.651, 7.559, 19.004], [3.362, 9.196, 16.987], [5.146, 5.794, 16.862], [6.672, 4.458, 18.783], [9.108, 1.489, 13.53]]}, "structure_after_r2SCAN": {"cell_angstrom": [10.5, 10.5, 30.0], "elements": "Si Si O O O O O Si O O Si O O O Si O O O Si O O Si Si O O O O Si O O O O Si O Si O Si O Si O O O O O Si O Si Si Si O O Si Si O O O O O O Si O O O O O Si O Si Si O Si O O O O Hf O Hf Hf Hf O O O O O O Hf Hf Hf O O O Hf Hf Hf O O O O O Hf O O O O Hf Hf O O Hf O Hf O O O Hf Hf O O O Hf Hf O O Hf O Hf Hf O Hf O Hf O O O O O O O O O O O O Pa Pa O O Pa O O O O O Pa O O O O O O O Pa O Pa O O O O Pa O Pa", "tags": "0001110101000000110010010001101100011110110111111000000001011011000101102221221221121121121221121121222211112222121212121211112221221111111122221111111111111111111111111111", "positions_angstrom": [[7.484, 8.54, 6.3], [7.099, 0.85, 6.288], [1.597, 6.34, 5.957], [3.935, 1.329, 10.107], [1.24, 2.421, 13.241], [0.138, 8.69, 11.206], [4.735, 9.194, 8.966], [1.702, 8.78, 11.69], [6.748, 2.186, 5.422], [1.983, 7.416, 12.507], [2.865, 2.581, 6.425], [6.34, 3.605, 7.532], [8.898, 7.745, 6.346], [1.711, 3.65, 5.988], [1.023, 4.974, 6.599], [5.766, 0.5, 7.188], [5.976, 1.584, 15.991], [7.072, 0.478, 18.696], [5.43, 6.338, 6.063], [4.28, 2.982, 5.784], [6.036, 2.392, 11.218], [6.027, 9.98, 8.438], [9.657, 0.68, 8.118], [0.472, 0.722, 10.929], [5.428, 6.012, 7.678], [2.886, 7.628, 7.914], [1.308, 4.886, 8.201], [1.32, 4.05, 13.425], [1.991, 6.255, 10.223], [9.919, 5.189, 6.407], [6.503, 0.4, 9.665], [7.975, 3.216, 13.515], [6.574, 5.019, 8.315], [10.076, 2.051, 8.913], [5.82, 3.424, 5.991], [1.7, 2.893, 10.262], [5.404, 0.976, 10.707], [8.773, -0.048, 11.928], [2.71, 6.201, 11.705], [6.456, 7.503, 5.634], [1.97, 10.005, 12.693], [10.063, 5.313, 10.336], [7.07, 8.876, 7.848], [1.799, 4.468, 14.916], [5.534, 3.921, 10.938], [6.583, 4.658, 9.9], [2.793, 4.147, 16.14], [5.736, 10.148, 13.369], [9.844, 10.034, 10.804], [3.097, 2.569, 8.024], [2.08, 8.963, 5.828], [1.762, 10.338, 6.658], [2.645, 7.499, 6.31], [8.332, 1.097, 7.308], [2.472, 10.2, 8.102], [7.482, 9.965, 5.488], [10.321, 6.966, 8.358], [2.604, 8.873, 10.344], [4.007, 6.961, 5.62], [0.692, 5.905, 9.322], [9.628, 2.861, 11.408], [2.395, 1.121, 5.904], [9.377, 10.039, 9.247], [4.105, 3.908, 10.183], [0.201, 0.15, 6.988], [9.241, 6.435, 7.236], [7.943, 5.784, 7.928], [0.236, 2.226, 10.382], [3.154, 8.936, 8.836], [7.531, 6.6, 11.53], [3.167, 2.677, 9.621], [5.884, 4.93, 5.336], [5.888, 4.188, 22.372], [5.89, 7.689, 22.365], [8.416, 0.695, 22.566], [5.965, 6.736, 12.915], [8.413, 7.693, 22.563], [4.632, 0.688, 23.949], [5.718, 7.592, 20.238], [9.881, 4.191, 23.961], [3.162, 7.685, 22.556], [8.709, 2.396, 17.259], [5.874, 4.544, 12.396], [0.641, 0.701, 22.368], [7.13, 7.807, 18.808], [9.62, 7.8, 18.696], [4.633, 4.186, 23.955], [8.4, 9.419, 19.168], [3.064, 2.504, 19.056], [5.922, 2.44, 24.329], [9.748, 9.507, 20.628], [0.637, 4.189, 22.378], [9.882, 7.692, 23.95], [0.369, 4.068, 20.351], [8.356, 6.121, 18.725], [3.482, 2.434, 24.384], [6.838, 3.947, 15.864], [1.777, 0.875, 18.594], [0.673, 9.443, 24.312], [1.667, 0.636, 15.536], [2.05, 9.439, 22.845], [0.639, 7.687, 22.367], [3.166, 0.692, 22.559], [3.483, 9.436, 24.37], [4.456, 4.089, 18.579], [3.017, 5.872, 19.092], [5.681, 0.726, 20.289], [9.768, 5.72, 20.126], [8.732, 5.946, 24.383], [9.885, 0.692, 23.952], [5.892, 0.699, 22.37], [2.046, 2.439, 22.858], [7.479, 6.3, 16.649], [5.921, 9.44, 24.317], [6.926, 2.455, 20.55], [7.298, 5.941, 22.854], [0.431, 0.691, 20.2], [8.413, 4.192, 22.575], [10.002, 2.873, 15.164], [3.483, 5.941, 24.38], [0.511, 7.71, 20.213], [7.3, 9.443, 22.853], [1.789, 9.455, 20.555], [9.62, 5.102, 17.322], [2.687, 0.861, 13.862], [4.496, 1.032, 18.55], [4.63, 7.686, 23.944], [2.045, 5.936, 22.857], [8.734, 9.442, 24.381], [5.712, 4.19, 20.296], [0.672, 5.943, 24.329], [7.298, 2.442, 22.86], [1.751, 6.037, 20.772], [3.971, 2.423, 13.345], [7.03, 9.474, 20.766], [10.339, 4.797, 13.308], [4.592, 9.351, 20.106], [4.334, 3.858, 15.648], [4.475, 5.9, 20.558], [1.816, 2.332, 20.753], [8.734, 2.441, 24.388], [5.921, 5.94, 24.321], [0.674, 2.438, 24.332], [3.162, 4.188, 22.572], [6.754, 2.344, 17.666], [8.857, 4.795, 15.501], [2.332, 4.78, 12.389], [2.247, 2.875, 16.966], [8.652, 4.993, 11.885], [6.218, 8.625, 13.416], [1.82, 4.217, 19.023], [4.444, 2.494, 20.588], [5.282, 6.286, 14.768], [6.869, 0.837, 13.623], [10.664, 1.429, 16.702], [4.66, 7.1, 18.371], [9.9, 2.416, 19.939], [9.874, 0.131, 18.263], [3.068, 5.55, 16.943], [4.298, 6.535, 11.771], [7.906, 5.807, 13.869], [7.077, 5.95, 20.657], [5.745, 2.784, 14.198], [4.457, 10.523, 14.286], [3.184, 9.46, 18.433], [9.518, 0.397, 15.061], [5.19, 10.399, 11.848], [1.934, 7.572, 18.741], [3.567, 9.142, 16.68], [5.429, 5.766, 16.71], [6.923, 4.504, 18.537], [9.234, 1.482, 13.404]]}, "run_times": ["melt and quench of 2 cells with the learned potential PET-MAD, 64 runs (172 atoms): 2,159 to 5,336 s each on 4 vCPUs (AMD EPYC, Intel Xeon).", "r²SCAN relaxation, 128 runs (172 atoms): 265 to 5,356 s each on 16 vCPUs (AMD EPYC, Intel Xeon).", "HSE06 single point, 4 runs (172 atoms): 489 to 1,378 s each on 16 vCPUs (AMD EPYC, Intel Xeon)."]}